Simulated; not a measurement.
{"formula": "ScAu6Zn8", "space_group": "R-3", "property": "Bader charges", "method": {"name": "r²SCAN, with Bader's analysis of the density", "program": "our DFT code", "known_error": "In our tests on over 100 crystals, our DFT code's and VASP's mean charges of an element differed by 0.01 e in the median, and by about 0.3 e at most, in perchlorates, where our DFT code's match a calculation with all the electrons."}, "notes": ["Sites are numbered by element in the order of the structure's list, and are given only where an element's atoms differ by 0.05 e or more.", "A Bader charge is not an oxidation state: in a salt it's usually smaller, and in an alloy it also counts how the atoms share the space.", "Our own script averages the atoms' charges, and gives any maximum of the density on a bond between two like atoms of a non-metal or metalloid to those atoms.", "Electrons between the atoms, as in an electride, count as an atom's unless the density has a maximum there.", "The values leave out spin–orbit coupling."], "structure": {"cell": {"a": 7.587, "c": 15.97}, "sites": [["Sc", "3a", 0, 0, 0], ["Au", "18f", 0.0017, 0.3448, 0.0553], ["Zn", "6c", 0, 0, 0.3332], ["Zn", "18f", 0.0004, 0.3222, 0.8811]], "relaxed_in": "r²SCAN", "starting_structure": "a calculated one from the Alexandria database"}, "values": {"mean_charges_e": {"Sc": 1.66, "Au": -0.94, "Zn": 0.5}, "charges_of_unlike_sites_e": {"Zn1": 0.58, "Zn2": 0.47}, "mean_basin_volumes_Å3": {"Sc": 10.8, "Au": 23.3, "Zn": 14.4}}, "ground_state": {"method": "r²SCAN", "program": "our DFT code", "energy_above_hull_meV_per_atom": 55, "magnetic_order": "none"}, "run_times": {"this_property": ["Our DFT code, r²SCAN single point with Bader charges (15 atoms, 7×7×7 k-mesh): 14 s on 16 vCPUs (AMD EPYC)."]}}